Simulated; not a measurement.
{"formula": "Sr4PdBi2Sb2", "space_group": "C2/m", "property": "orbital make-up of the electronic states", "method": {"name": "r²SCAN+rVV10, with Löwdin's projections of the states", "program": "our DFT code", "known_error": "In our tests on 61 crystals, our DFT code and VASP agreed within 0.05 eV on a centre and 1 point on a share nine times in ten, but another choice of orbitals often changes a share by 10 to 60% of itself, and typically moves a centre by 0.1 eV, or by 0.3 for an early metal's d and 0.7 for a metal's p."}, "notes": ["Our DFT code projects the states on free atoms' orbitals, made orthogonal by Löwdin's method, and our own script averages over energy, so counts and shares are approximate.", "A shell's centre is the mean energy of the middle 80% of its filled states, over all its element's atoms, and its marks are the means around their 10% and 90% points. Its count includes its share of the bonds, so a formally empty shell has one too.", "Energies are from the Fermi level, and states are counted down to −12 eV, or −17 for Bi 6s, Bi 6p, Sb 5s and Sb 5p. A shell may have gaps between its marks, so its centre is a mean and needn't be a level. Weight in a distant band can pull a mark far out, and the centre too.", "Densities of states are of both spins, and are converged to about 5%, except beside narrow peaks and in dips. Those at the Fermi level are averaged over about 0.1 eV, so beside a steep edge they take in its tail.", "The rest of the states lies in shells that aren't named, such as most elements' outer s, or in no orbital, as between the atoms. Most metals' empty p shells aren't projected on, so their neighbours' counts and shares take in part of that weight.", "The empty d shell of Sr is projected on for the shares, and not for the counts.", "The d shell of Sr is wide enough to take in part of the neighbours' states, so its weight at the Fermi level can be too high.", "These states are calculated without spin–orbit coupling, which would split Bi 6p and Sb 5p."], "structure": {"cell": {"a": 12.88, "b": 9.168, "c": 4.997, "beta": 91.58}, "sites": [["Sr", "8j", 0.1281, 0.2318, 0.7411], ["Pd", "2a", 0, 0, 0], ["Bi", "4i", 0.4178, 0, 0.7553], ["Sb", "4i", 0.1861, 0, 0.2456]], "relaxed_in": "r²SCAN+rVV10", "starting_structure": "a calculated one from the Alexandria database"}, "values": {"filled_shells": {"Pd 4d": {"electrons_per_atom": 9.6, "centre_eV": -3.0, "lower_mark_eV": -3.7, "upper_mark_eV": -1.9}, "Bi 6s": {"electrons_per_atom": 1.9, "centre_eV": -10.93, "lower_mark_eV": -12.0, "upper_mark_eV": -7.9}, "Bi 6p": {"electrons_per_atom": 3.9, "centre_eV": -2.41, "lower_mark_eV": -4.1, "upper_mark_eV": -1.0}, "Sb 5s": {"electrons_per_atom": 1.8, "centre_eV": -8.98, "lower_mark_eV": -9.2, "upper_mark_eV": -7.2}, "Sb 5p": {"electrons_per_atom": 4.6, "centre_eV": -1.99, "lower_mark_eV": -3.7, "upper_mark_eV": -0.8}}, "states_at_the_fermi_level_per_eV_per_atom": 0.053, "mean_states_per_eV_per_atom_in_ranges_from_the_fermi_level": {"−1.5 to 0 eV": 0.49, "−0.3 to 0 eV": 0.034, "0 to 0.3 eV": 0.081, "0 to 1.5 eV": 0.4}, "shares_at_the_fermi_level_percent": {"Bi 6p": 48, "Sr 4d": 20, "Sb 5p": 17, "Sb 5s": 3, "Pd 4d": 2, "Bi 6s": 1, "the rest": 8}, "states_at_the_fermi_level_per_eV_per_atom_of_its_element": {"Sr 4d": 0.024, "Pd 4d": 0.011, "Bi 6s": 0.004, "Bi 6p": 0.11, "Sb 5s": 0.008, "Sb 5p": 0.04}}, "ground_state": {"method": "r²SCAN+rVV10", "program": "our DFT code", "energy_above_hull_meV_per_atom": 91, "magnetic_order": "none"}, "notes_on_the_results": {"notes": ["Within 1.5 eV of the Fermi level the density of states, per eV and atom and averaged over about 0.1 eV, is highest (1.00) at −1.20 eV. Within 1.5 eV of the Fermi level it is lowest (0.031) at −0.10 eV.", "The remaining notes are on the crystal's structure and ground state.", "Spin–orbit coupling takes the ground state's density of states at the Fermi level from 0.05 to 0.10 per eV per atom."]}, "run_times": {"this_property": ["Our DFT code, r²SCAN+rVV10 single point with density of states, 2 runs (9 atoms, 175 k-points, 1,053-point k-mesh for the density of states): 28 to 64 s each on 16 vCPUs.", "Of these, the runs added for the analysis of the shells (methods run: r²SCAN+rVV10) used 7.5 vCPU-minutes.", "Of these, the runs added for the analysis of the Fermi level (methods run: r²SCAN+rVV10) used 17 vCPU-minutes.", "A calculation may also rest on runs that weren't added for it."]}}